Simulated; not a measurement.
{"formula": "LaPd2Au", "space_group": "R-3m", "property": "optical response and colour of a metal", "method": {"name": "r²SCAN", "program": "dft", "known_error": "In our tests on 21 metals, its reflectance near 633 nm missed the measured one by 4 percentage points in the median, but by 19 to 28 in copper, TiN and AuAl₂, and in an earlier test by 38 in VN."}, "notes": ["The spectrum is that of independent particles, without local fields or spin–orbit coupling. The free electrons' damping isn't calculated, but taken as 0.1 eV. The transitions between bands are smeared by 0.1 eV, and their lifetimes, which would smooth peaks and dips, are left out.", "A reflectance is a flat surface's at normal incidence, and the colour is that of its mirror reflection in daylight. They and ε are means over polarisations. The film is free-standing and has that mean ε, and the sunlight is AM1.5G. The sphere is far smaller than the wavelength, and a value for a range is a mean over photon energy.", "r²SCAN puts the filled d bands of Au too high, so any transitions from them begin too low, in a true metal by some tenths of an eV. r²SCAN misplaces the f levels of La, so the transitions from or to them are unreliable.", "The lowest plasmon is taken as the first energy at which ε₁ rises through zero with an ε₂ under 2, or under 5 if that zero is sharp. The strongest peak of energy loss can lie far higher. Over 8 eV ε₁ often grazes zero, so the plasmon can be many eV wide, and another zero could have counted. Its energy hasn't been tested against measurement."], "values": {"unscreened_plasma_energy_of_free_electrons_eV": 4.94, "least_unscreened_plasma_energy_over_polarisations_eV": 3.46, "polarisation_of_plasmon_and_onset": "across c", "lowest_plasmon_eV": 9.7, "interband_onset_eV": null, "reflectance_percent": {"450 nm": 46, "550 nm": 46, "633 nm": 47, "650 nm": 48}, "permittivity_at_633_nm": {"ε1": 1.6, "ε2": 12}, "interband_ε2": {"0.5 eV": 30, "0.75 eV": 30, "1 eV": 23, "1.25 eV": 17, "1.5 eV": 14, "2 eV": 13, "3 eV": 10, "5 eV": 6.3}, "colour_CIELAB": {"L*": 73, "a*": 2, "b*": 0, "C*": 2}, "sunlight_absorbed_by_an_opaque_piece_percent": 45, "daylight_through_a_10_nm_film_percent": 35, "width_of_hyperbolic_range_eV": 0.0, "absorption_of_a_small_sphere_in_water_um2_per_um3": {"400 to 700 nm": 18, "700 to 1350 nm": 6.8}, "mean_interband_ε2_from_800_to_2500_nm": 23}, "structure": {"cell": {"a": 4.633, "c": 13.729}, "sites": [["La", "3a", 0, 0, 0], ["Pd", "6c", 0, 0, 0.2099], ["Au", "3b", 0, 0, 0.5]], "relaxed_in": "r²SCAN", "starting_structure": "a calculated one from the Alexandria database"}, "ground_state": {"method": "r²SCAN", "program": "dft", "energy_above_hull_meV_per_atom": 86, "magnetic_order": "none"}, "notes_on_the_results": {"notes": ["The free electrons' plasma energy is 4.94 eV (5.5 across c and 3.5 along c). The plasmon is given for light polarised across c, where the crystal conducts best. That polarisation's ε₁ first rises through zero at 8.30 eV, but with an ε₂ of 2.2 that is too damped to count as a plasmon. With such a loss a zero counts only if its width is under a fifth of its energy, and this one's width is 2.59 eV. The lowest zero that is sharp, or has little loss, is the plasmon at 9.70 eV.", "For light polarised across c, the ε₂ of the transitions between bands is already over 1 at 0.3 eV, the lowest energy that is looked at, so no onset is given. A clear window, in which it stays under 1 just above the plasmon, is looked for only where the plasmon lies under 5 eV.", "At 633 nm, by axis, ε is −2.1 + 12i across c and 8.8 + 14i along c. Depending on the polarisation, it reflects 49% across c and 42% along c, a contrast of 7 points.", "The absorption of a small sphere of it in water has no strong, clear peak between 0.5 and 5 eV, but rises to 77 μm² per μm³ by 5 eV. The sphere's plasmon needs ε₁ near −3.5 and a small ε₂.", "From 0.94 eV to 3.76 eV, ε₁ is negative for one polarisation and positive for another, and that is the widest of several such stretches. But to count as hyperbolic it has to be larger in size than ε₂ in both, and no such range is 0.05 eV wide. Within that stretch it comes nearest at 1.50 eV, where ε is −9.9 + 17i across c and 6.3 + 11i along c.", "The remaining notes are on the crystal's structure and ground state.", "Another structure of this formula, one from Alexandria in space group Pmma, lies 63 meV per atom below the crystal."]}, "run_times": {"this_property": ["r²SCAN single point with independent-particle optics (4 atoms, 800 k-points, 81 bands, k·p interpolation between the k-points): 47 s on 4 vCPUs (Intel Xeon)."]}}